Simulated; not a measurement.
{"formula": "NbPt3", "space_group": "Pmmn", "property": "orbital make-up of the electronic states", "method": {"name": "r²SCAN, with Löwdin's projections of the states", "program": "our DFT code", "known_error": "In our tests on 61 crystals, our DFT code and VASP agreed within 0.05 eV on a centre and 1 point on a share nine times in ten, but another choice of orbitals often changes a share by 10 to 60% of itself, and typically moves a centre by 0.1 eV, or by 0.3 for an early metal's d and 0.7 for a metal's p."}, "notes": ["Our DFT code projects the states on free atoms' orbitals, made orthogonal by Löwdin's method, and our own script averages over energy, so counts and shares are approximate.", "A shell's centre is the mean energy of the middle 80% of its filled states, over all its element's atoms, and its marks are the means around their 10% and 90% points. Its count includes its share of the bonds, so a formally empty shell has one too.", "Energies are from the Fermi level, and states are counted down to −12 eV, or −17 for Nb 4d. A shell may have gaps between its marks, so its centre is a mean and needn't be a level. Weight in a distant band can pull a mark far out, and the centre too.", "Densities of states are of both spins, and are converged to about 5%, except beside narrow peaks and in dips. Those at the Fermi level are averaged over about 0.1 eV, so beside a steep edge they take in its tail.", "The rest of the states lies in shells that aren't named, such as most elements' outer s, or in no orbital, as between the atoms. Most metals' empty p shells aren't projected on, so their neighbours' counts and shares take in part of that weight.", "These states are calculated without spin–orbit coupling, which would split Pt 5d."], "structure": {"origin_choice": 2, "cell": {"a": 4.59, "b": 5.565, "c": 4.899}, "sites": [["Nb", "2a", 0.25, 0.25, 0.1581], ["Pt", "2b", 0.25, 0.75, 0.1591], ["Pt", "4e", 0.25, 0.5001, 0.665]], "relaxed_in": "r²SCAN", "starting_structure": "a calculated one from the Materials Project"}, "values": {"filled_shells": {"Nb 4d": {"electrons_per_atom": 4.1, "centre_eV": -3.47, "lower_mark_eV": -6.5, "upper_mark_eV": -0.8}, "Pt 5d": {"electrons_per_atom": 8.9, "centre_eV": -3.8, "lower_mark_eV": -6.2, "upper_mark_eV": -1.2}}, "states_at_the_fermi_level_per_eV_per_atom": 0.56, "mean_states_per_eV_per_atom_in_ranges_from_the_fermi_level": {"−1.5 to 0 eV": 0.76, "−0.3 to 0 eV": 0.67, "0 to 0.3 eV": 0.45, "0 to 1.5 eV": 0.53}, "shares_at_the_fermi_level_percent": {"Pt 5d": 49, "Nb 4d": 33, "the rest": 18}, "states_at_the_fermi_level_per_eV_per_atom_of_its_element": {"Nb 4d": 0.74, "Pt 5d": 0.36}}, "ground_state": {"method": "r²SCAN", "program": "our DFT code", "energy_above_hull_meV_per_atom": 0, "magnetic_order": "none"}, "notes_on_the_results": {"notes": ["Within 1.5 eV of the Fermi level the density of states, per eV and atom and averaged over about 0.1 eV, is highest (1.08) at −0.85 eV. Within 1.5 eV of the Fermi level it is lowest (0.43) at +0.20 eV."]}, "run_times": {"this_property": ["Our DFT code, r²SCAN single point with density of states (8 atoms, 392 k-points, 2,352-point k-mesh for the density of states): 30 s on 16 vCPUs (Intel Xeon)."]}}